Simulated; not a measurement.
{"formula": "Nb2VIr", "space_group": "P4_2/mmc", "property": "relaxed structure and formation energy", "method": {"name": "r²SCAN", "program": "our DFT code", "known_error": "On magnetic metals in our tests, it missed measured formation enthalpies by 0.08 eV per atom and volumes by 2% on average. Its competing phases and elements may have used any of our builds. Put on one zero, their energies agreed within 0.13 meV per atom in nine of ten, but about one magnetic run in fifty ended in another state."}, "notes": ["A learned potential took the relaxation's first steps, and DFT finished it. No distortion of lower symmetry was looked for, except any that an order of spins or orbitals brings, so the crystal may be unstable against one.", "The values with spin–orbit coupling rest on a further run, with no atom moved and the spins started along c. All the others leave it out. In our tests on six compounds, our DFT code and VASP differed by 0.01 eV per atom on average in the coupling's effect on the formation energy.", "The hull is built from a list of measured and predicted phases of these elements, in the same method. Most of those were relaxed by a learned potential and then loosely by DFT, which in a few left the potential's cell as it was.", "In our tests the cohesive energies of 22 transition metals missed by 0.4 eV per atom on average, and a compound carries its elements' errors in proportion.", "The states at the Fermi level are averaged over about 0.1 eV.", "The formation energy is relative to bcc Nb, bcc V and fcc Ir."], "caution": "Some of these results are doubtful; see the notes after them.", "values": {"formation_energy_eV_per_atom": -0.437, "energy_above_hull_meV_per_atom": 76, "cohesive_energy_eV_per_atom": 6.6, "band_gap_eV": 0.0, "states_at_fermi_level_per_eV_per_atom": 0.68, "unenhanced_sommerfeld_coefficient_mJ_per_K2_per_mol_of_atoms": 1.6, "density_g_per_cm3": 11.13, "volume_Å3_per_atom": 16.0, "magnetic_order": "antiferromagnetic", "kind_of_order_is_decided_in_this_method": false, "net_moment_μB_per_formula_unit": 0.0, "formation_energy_with_spin_orbit_eV_per_atom": -0.447, "band_gap_with_spin_orbit_eV": 0.0, "states_at_fermi_level_with_spin_orbit_per_eV_per_atom": 0.68, "dimensions_of_bonding": 3, "is_polar": false, "nearest_neighbours_Å": {"Nb–Nb": 2.5, "V–V": 2.51, "Nb–Ir": 2.8}, "neighbours": {"Nb": "6 Nb (1 at 2.50, 1 at 2.55 and 4 at 3.09 Å), 4 Ir (2 at 2.80 and 2 at 2.83 Å) and 4 V at 3.09 Å", "V": "2 V at 2.51 Å (180° apart), 4 Ir at 2.82 Å and 8 Nb at 3.09 Å", "Ir": "8 Nb (4 at 2.80 and 4 at 2.83 Å) and 4 V at 2.82 Å [icosahedron]"}, "lowest_mixture_of_other_formulas": [{"formula": "Nb3Ir", "space_group": "Pm-3n", "share_of_atoms": 0.667, "formation_energy_eV_per_atom": -0.487, "structure_is_from": "the Materials Project"}, {"formula": "V3Ir", "space_group": "Pm-3n", "share_of_atoms": 0.333, "formation_energy_eV_per_atom": -0.563, "structure_is_from": "the Materials Project"}], "energy_above_that_mixture_meV_per_atom": 76}, "structure": {"cell": {"a": 5.054, "c": 5.012}, "sites": [["Nb", "4j", 0.2522, 0, 0], ["V", "2f", 0.5, 0.5, 0.25], ["Ir", "2c", 0, 0.5, 0]], "relaxed_in": "r²SCAN", "before_relaxation": {"source": "a calculated one from the Open Quantum Materials Database", "space_group": "P4_2/mmc", "cell": {"a": 5.083, "c": 5.008}, "sites": [["Nb", "4j", 0.2521, 0, 0], ["V", "2f", 0.5, 0.5, 0.25], ["Ir", "2c", 0, 0.5, 0]]}}, "notes_on_the_results": {"notes": ["Another structure of this formula, one built by analogy with a form of Ta₂VIr, in space group Fm-3m, lies 87 meV per atom above the crystal.", "The magnetic order is undecided, since the lowest states are too close to rank with confidence. Only some starts reach its moments, and DFT often gives such a metal moments that the real one lacks, so this one's may not be real."]}, "run_times": {"relaxation_and_ground_state": ["The learned potential PET-OMat, first guess at the structure, which DFT may not use (8 atoms): 9 s on 4 vCPUs (Intel Xeon).", "Our DFT code, r²SCAN single point, 12 runs: from 10 s (8 atoms, 256 k-points, light settings) to 98 s (16 atoms, 128 k-points, spin-polarised, light settings) on 4 vCPUs (Intel Xeon), summing to 5.9 min.", "Our DFT code, r²SCAN single point, 6 runs (16 atoms, spin-polarised, light settings): from 10 s to 25 s (both of those: 128 k-points) on 16 vCPUs, summing to 98 s.", "Our DFT code, r²SCAN relaxation, 2 runs (8 atoms, 288 k-points): 19 s (4 steps) and 23 s (5 steps) on 4 vCPUs (Intel Xeon).", "Our DFT code, r²SCAN relaxation (8 atoms, 288 k-points, spin-polarised, 4 steps): 15 s on 16 vCPUs (Intel Xeon).", "Our DFT code, r²SCAN single point with band energies (8 atoms, 686 k-points, bands at 168 k-points, spin-polarised): 36 s on 16 vCPUs (Intel Xeon).", "Our DFT code, r²SCAN single point with density of states (8 atoms, 128 k-points, 1,024-point k-mesh for the density of states, spin-polarised): 60 s on 4 vCPUs (Intel Xeon).", "Our DFT code, r²SCAN+SOC single point with density of states (8 atoms, 128 k-points, 1,024-point k-mesh for the density of states): 42 s on 16 vCPUs (Intel Xeon).", "Together these used 82 vCPU-minutes."]}}